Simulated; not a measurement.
{"formula": "NdCrO3", "space_group": "Pnma", "property": "infrared spectrum", "method": {"name": "r²SCAN+U (U = 1 eV on Cr), from the harmonic vibrations at Γ and the Born charges, with those charges from Berry phases, and with the electronic permittivity in HSE06", "program": "our DFT code", "known_error": "In our tests of r²SCAN on 200 measured infrared and Raman lines of 41 crystals, half of the frequencies were within 1.6% and nine in ten within 7%, soft ones worst, but no intensity was compared with a measurement; none of those tests used our PAW files with 4f in the core or was on a magnet."}, "notes": ["By symmetry, the optical modes are 7Ag + 5B1g + 7B2g + 5B3g, seen in Raman spectra alone; 9B1u + 7B2u + 9B3u, seen in infrared spectra alone; and 8Au, seen in neither.", "Only a few kinds of bond are examined in naming a mode's motion, so it may also stretch others.", "The lines are at their harmonic, transverse frequencies. Stability away from Γ wasn't calculated. Intensities are areas, averaged over directions and for a mole of the formula as it's written. A relative one has the largest as 100, and is null where symmetry forbids the line. Brackets give the direction of the field that is absorbed. Only the main shares of the kinetic energy are given.", "The remaining notes are on the crystal's structure and ground state.", "Nd is calculated as trivalent, with its 4f electrons held in the core, so their moment and levels are left out. Its PAW file is pslibrary's, regenerated with an added f projector that was set by agreement with VASP.", "In our tests on oxides, the gap in r²SCAN with a U missed measured ones by 0.5 eV on average, and was about as often too wide as too narrow.", "r²SCAN+U can choose the wrong magnetic order, or give one to a crystal that really has none."], "caution": "Some of these results are doubtful; see the notes after them.", "structure": {"cell": {"a": 5.517, "b": 7.714, "c": 5.428}, "sites": [["Nd", "4c", 0.0456, 0.25, 0.4895], ["Cr", "4a", 0, 0, 0], ["O", "4c", 0.4816, 0.25, 0.5805], ["O", "8d", 0.2113, 0.543, 0.7105]], "relaxed_in": "r²SCAN+U (U = 1 eV on Cr)", "starting_structure": "a measured one from the Crystallography Open Database"}, "values": {"infrared_active_lines": 25, "strongest_line_cm-1": 436, "its_intensity_km_per_mol": 707, "total_intensity_km_per_mol": 4760, "highest_polar_longitudinal_frequency_cm-1": 711, "lines": [{"frequency_cm-1": 95, "symmetry": "Au", "relative_intensity": null, "raman_active": false, "kinetic_energy": "Nd 92%"}, {"frequency_cm-1": 99, "symmetry": "Ag", "relative_intensity": null, "raman_active": true, "kinetic_energy": "Nd 93%"}, {"frequency_cm-1": 110, "symmetry": "B2g", "relative_intensity": null, "raman_active": true, "kinetic_energy": "Nd 97%"}, {"frequency_cm-1": 132, "symmetry": "B3u (∥ a)", "relative_intensity": 2, "raman_active": false, "kinetic_energy": "Nd 86%"}, {"frequency_cm-1": 135, "symmetry": "B1u (∥ c)", "relative_intensity": 0, "raman_active": false, "kinetic_energy": "Nd 89%"}, {"frequency_cm-1": 145, "symmetry": "Ag", "relative_intensity": null, "raman_active": true, "kinetic_energy": "Nd 87%"}, {"frequency_cm-1": 146, "symmetry": "B3g", "relative_intensity": null, "raman_active": true, "kinetic_energy": "Nd 98%"}, {"frequency_cm-1": 157, "symmetry": "B2g", "relative_intensity": null, "raman_active": true, "kinetic_energy": "Nd 100%"}, {"frequency_cm-1": 172, "symmetry": "B1g", "relative_intensity": null, "raman_active": true, "kinetic_energy": "Nd 91%"}, {"frequency_cm-1": 185, "symmetry": "B2u (∥ b)", "relative_intensity": 34, "raman_active": false, "kinetic_energy": "Nd 39%, O 31%, Cr 30%"}, {"frequency_cm-1": 185, "symmetry": "B1u (∥ c)", "relative_intensity": 36, "raman_active": false, "kinetic_energy": "Nd 39%, Cr 31%, O 30%"}, {"frequency_cm-1": 193, "symmetry": "B3u (∥ a)", "relative_intensity": 32, "raman_active": false, "kinetic_energy": "Nd 42%, Cr 34%, O 24%"}, {"frequency_cm-1": 196, "symmetry": "Au", "relative_intensity": null, "raman_active": false, "kinetic_energy": "Cr 55%, O 39%"}, {"frequency_cm-1": 202, "symmetry": "B1g", "relative_intensity": null, "raman_active": true, "kinetic_energy": "O 100%"}, {"frequency_cm-1": 204, "symmetry": "B2u (∥ b)", "relative_intensity": 0, "raman_active": false, "kinetic_energy": "Cr 65%, O 35%"}, {"frequency_cm-1": 229, "symmetry": "Ag", "relative_intensity": null, "raman_active": true, "kinetic_energy": "O 82%, Nd 18%"}, {"frequency_cm-1": 239, "symmetry": "B2g", "relative_intensity": null, "raman_active": true, "kinetic_energy": "O 100%"}, {"frequency_cm-1": 261, "symmetry": "Au", "relative_intensity": null, "raman_active": false, "kinetic_energy": "Cr 84%, O 16%"}, {"frequency_cm-1": 279, "symmetry": "B3u (∥ a)", "relative_intensity": 1, "raman_active": false, "kinetic_energy": "Cr 51%, O 49%"}, {"frequency_cm-1": 300, "symmetry": "Ag", "relative_intensity": null, "raman_active": true, "kinetic_energy": "O 100%"}, {"frequency_cm-1": 302, "symmetry": "B1u (∥ c)", "relative_intensity": 2, "raman_active": false, "kinetic_energy": "O 55%, Cr 38%"}, {"frequency_cm-1": 312, "symmetry": "Au", "relative_intensity": null, "raman_active": false, "kinetic_energy": "O 86%"}, {"frequency_cm-1": 316, "symmetry": "B3u (∥ a)", "relative_intensity": 3, "raman_active": false, "kinetic_energy": "O 67%, Cr 30%"}, {"frequency_cm-1": 327, "symmetry": "B3g", "relative_intensity": null, "raman_active": true, "kinetic_energy": "O 99%"}, {"frequency_cm-1": 334, "symmetry": "B1u (∥ c)", "relative_intensity": 19, "raman_active": false, "kinetic_energy": "O 82%, Cr 17%"}, {"frequency_cm-1": 345, "symmetry": "Ag", "relative_intensity": null, "raman_active": true, "kinetic_energy": "O 97%"}, {"frequency_cm-1": 351, "symmetry": "B3u (∥ a)", "relative_intensity": 0, "raman_active": false, "kinetic_energy": "O 46%, Cr 44%"}, {"frequency_cm-1": 358, "symmetry": "B2u (∥ b)", "relative_intensity": 36, "raman_active": false, "kinetic_energy": "O 53%, Cr 47%"}, {"frequency_cm-1": 368, "symmetry": "B2g", "relative_intensity": null, "raman_active": true, "kinetic_energy": "O 98%"}, {"frequency_cm-1": 370, "symmetry": "B2u (∥ b)", "relative_intensity": 0, "raman_active": false, "kinetic_energy": "Cr 88%"}, {"frequency_cm-1": 372, "symmetry": "Au", "relative_intensity": null, "raman_active": false, "kinetic_energy": "Cr 92%"}, {"frequency_cm-1": 373, "symmetry": "B1u (∥ c)", "relative_intensity": 8, "raman_active": false, "kinetic_energy": "Cr 81%, O 18%"}, {"frequency_cm-1": 379, "symmetry": "B1g", "relative_intensity": null, "raman_active": true, "kinetic_energy": "O 92%"}, {"frequency_cm-1": 384, "symmetry": "B3u (∥ a)", "relative_intensity": 95, "raman_active": false, "kinetic_energy": "O 59%, Cr 41%"}, {"frequency_cm-1": 406, "symmetry": "B1u (∥ c)", "relative_intensity": 12, "raman_active": false, "kinetic_energy": "Cr 59%, O 39%"}, {"frequency_cm-1": 409, "symmetry": "Au", "relative_intensity": null, "raman_active": false, "kinetic_energy": "O 72%, Cr 26%"}, {"frequency_cm-1": 421, "symmetry": "B2u (∥ b)", "relative_intensity": 67, "raman_active": false, "kinetic_energy": "O 73%, Cr 27%"}, {"frequency_cm-1": 436, "symmetry": "B1u (∥ c)", "relative_intensity": 100, "raman_active": false, "kinetic_energy": "O 71%, Cr 28%"}, {"frequency_cm-1": 443, "symmetry": "B2g", "relative_intensity": null, "raman_active": true, "kinetic_energy": "O 99%"}, {"frequency_cm-1": 450, "symmetry": "B3g", "relative_intensity": null, "raman_active": true, "kinetic_energy": "O 100%"}, {"frequency_cm-1": 458, "symmetry": "Ag", "relative_intensity": null, "raman_active": true, "kinetic_energy": "O 100%"}, {"frequency_cm-1": 458, "symmetry": "B3u (∥ a)", "relative_intensity": 10, "raman_active": false, "kinetic_energy": "O 68%, Cr 31%"}, {"frequency_cm-1": 462, "symmetry": "B1u (∥ c)", "relative_intensity": 0, "raman_active": false, "kinetic_energy": "O 89%"}, {"frequency_cm-1": 509, "symmetry": "B2g", "relative_intensity": null, "raman_active": true, "kinetic_energy": "O 100%"}, {"frequency_cm-1": 536, "symmetry": "B2u (∥ b)", "relative_intensity": 0, "raman_active": false, "kinetic_energy": "O 88%", "motion": "stretches Cr–O"}, {"frequency_cm-1": 541, "symmetry": "B3u (∥ a)", "relative_intensity": 46, "raman_active": false, "kinetic_energy": "O 78%, Cr 22%", "motion": "stretches Cr–O"}, {"frequency_cm-1": 543, "symmetry": "B3u (∥ a)", "relative_intensity": 38, "raman_active": false, "kinetic_energy": "O 85%", "motion": "stretches Cr–O"}, {"frequency_cm-1": 543, "symmetry": "Au", "relative_intensity": null, "raman_active": false, "kinetic_energy": "O 85%, Cr 15%", "motion": "stretches Cr–O"}, {"frequency_cm-1": 551, "symmetry": "Au", "relative_intensity": null, "raman_active": false, "kinetic_energy": "O 89%", "motion": "stretches Cr–O"}, {"frequency_cm-1": 555, "symmetry": "B2u (∥ b)", "relative_intensity": 79, "raman_active": false, "kinetic_energy": "O 90%", "motion": "stretches Cr–O"}, {"frequency_cm-1": 563, "symmetry": "B1u (∥ c)", "relative_intensity": 53, "raman_active": false, "kinetic_energy": "O 93%", "motion": "stretches Cr–O"}, {"frequency_cm-1": 571, "symmetry": "B1g", "relative_intensity": null, "raman_active": true, "kinetic_energy": "O 100%", "motion": "stretches Cr–O"}, {"frequency_cm-1": 574, "symmetry": "Ag", "relative_intensity": null, "raman_active": true, "kinetic_energy": "O 100%", "motion": "stretches Cr–O"}, {"frequency_cm-1": 576, "symmetry": "B3g", "relative_intensity": null, "raman_active": true, "kinetic_energy": "O 100%", "motion": "stretches Cr–O"}, {"frequency_cm-1": 676, "symmetry": "B1g", "relative_intensity": null, "raman_active": true, "kinetic_energy": "O 99%", "motion": "stretches Cr–O"}, {"frequency_cm-1": 702, "symmetry": "B2g", "relative_intensity": null, "raman_active": true, "kinetic_energy": "O 100%", "motion": "stretches Cr–O"}, {"frequency_cm-1": 721, "symmetry": "B3g", "relative_intensity": null, "raman_active": true, "kinetic_energy": "O 100%", "motion": "stretches Cr–O"}]}, "ground_state": {"method": "r²SCAN+U", "program": "our DFT code", "energy_above_hull_meV_per_atom": 0, "magnetic_order_without_4f_moments": "antiferromagnetic"}, "notes_on_the_results": {"notes": ["The field's k-mesh was a little too coarse. So HSE06's response is corrected by half of the change that PBEsol+U shows from that mesh to a converged one, since HSE06's electronic permittivity changed by about that share in our tests. Uncorrected, the mean electronic permittivity is 4.79. In our tests HSE06's electronic permittivity was 5% below the measured one in MnO, and 7 to 25% below PBEsol+U's in four oxides.", "The second strongest line, at 384 cm⁻¹, is 95% as strong as the strongest, so a small error could make them change places.", "The Born charges, as means over directions and each element's atoms, are 4.13 for Nd, 3.46 for Cr and −2.53 for O. A line's dipole needn't follow from the mean Born charges, since their principal values run from −3.44 to −1.82 for O."]}, "run_times": {"this_property": ["Our DFT code, r²SCAN+U finite-difference Γ-point phonons with their ground state (20 atoms, 36 k-points, spin-polarised): 7.1 min on 16 vCPUs (AMD EPYC).", "Our DFT code, r²SCAN+U single point with Berry-phase polarisation, 18 runs (20 atoms, 60 k-points, spin-polarised): 13 to 35 s each on 16 vCPUs, summing to 6.8 min.", "Our DFT code, HSE06 single point (20 atoms, 18 k-points, spin-polarised): 93 s on 16 vCPUs (AMD EPYC).", "Our DFT code, HSE06 DFPT permittivity and Born charges with their ground state (20 atoms, 18 k-points, spin-polarised): 17 min on 16 vCPUs (AMD EPYC).", "Our DFT code, PBEsol+U single point (20 atoms, 36 k-points, spin-polarised): 18 s on 4 vCPUs (AMD EPYC).", "Our DFT code, PBEsol+U single point (20 atoms, 180 k-points, spin-polarised): 16 s on 16 vCPUs (AMD EPYC).", "Our DFT code, PBEsol+U single point with band energies, 2 runs (20 atoms, 180 k-points, spin-polarised): 21 s (bands at 51 k-points) and 23 s (bands at 100 k-points) on 16 vCPUs (AMD EPYC).", "Our DFT code, PBEsol+U DFPT permittivity and Born charges with their ground state, 2 runs (20 atoms, spin-polarised): 61 s (18 k-points) and 4.3 min (72 k-points, 288-point k-mesh for the field's response in a reduced basis) on 16 vCPUs (AMD EPYC).", "Together these used 10 vCPU-hours."]}}